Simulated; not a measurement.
{"formula": "AgRhO2", "space_group": "R-3m", "property": "orbital make-up of the electronic states", "method": {"name": "r²SCAN, with Löwdin's projections of the states", "program": "our DFT code", "known_error": "In our tests on 61 crystals, our DFT code and VASP agreed within 0.05 eV on a centre and 1 point on a share nine times in ten, but another choice of orbitals often changes a share by 10 to 60% of itself, and typically moves a centre by 0.1 eV, or by 0.3 for an early metal's d and 0.7 for a metal's p."}, "notes": ["Our DFT code projects the states on free atoms' orbitals, made orthogonal by Löwdin's method, and our own script averages over energy, so counts and shares are approximate.", "A shell's centre is the mean energy of the middle 80% of its filled states, over all its element's atoms, and its marks are the means around their 10% and 90% points. Its count includes its share of the bonds, so a formally empty shell has one too.", "What a shell has below the lowest energy that is counted, as in the 2s bands of N, O and F, is left out, so its count can be short.", "Energies are from the valence-band top, and states are counted down to −12 eV. A shell may have gaps between its marks, so its centre is a mean and needn't be a level. Weight in a distant band can pull a mark far out, and the centre too.", "The shares of the highest filled and the lowest empty state are means over any states that are degenerate with them. Those within 0.3 eV can differ, since a flatter band nearby can outweigh that state.", "The remaining notes are on the crystal's structure and ground state.", "r²SCAN puts Cu's and Ag's filled d levels too high, so such a compound's gap is typically 0.8 to 1.5 eV too narrow, and can close."], "caution": "Some of these results are doubtful; see the notes after them.", "structure": {"cell": {"a": 3.074, "c": 18.687}, "sites": [["Ag", "3a", 0, 0, 0], ["Rh", "3b", 0, 0, 0.5], ["O", "6c", 0, 0, 0.1126]], "relaxed_in": "r²SCAN", "starting_structure": "a calculated one from the Materials Project"}, "values": {"filled_shells": {"Ag 4d": {"electrons_per_atom": 9.7, "centre_eV": -3.86, "lower_mark_eV": -5.5, "upper_mark_eV": -2.5}, "Rh 4d": {"electrons_per_atom": 7.3, "centre_eV": -2.32, "lower_mark_eV": -6.6, "upper_mark_eV": -0.4}, "O 2p": {"electrons_per_atom": 4.9, "centre_eV": -4.93, "lower_mark_eV": -7.0, "upper_mark_eV": -1.5}}, "shares_within_0.3_eV_of_the_valence_band_top_percent": {"Rh 4d": 60, "O 2p": 29, "Ag 4d": 6, "the rest": 5}, "shares_within_0.3_eV_of_the_conduction_band_bottom_percent": {"Rh 4d": 42, "O 2p": 10, "Ag 4d": 8, "the rest": 41}, "shares_of_the_highest_filled_state_percent": {"Rh 4d": 52, "O 2p": 31, "Ag 4d": 12, "the rest": 5}, "shares_of_the_lowest_empty_state_percent": {"Rh 4d": 44, "Ag 4d": 8, "O 2p": 6, "the rest": 42}}, "ground_state": {"method": "r²SCAN", "program": "our DFT code", "energy_above_hull_meV_per_atom": 0, "magnetic_order": "none"}, "notes_on_the_results": {"notes": ["The rest of the states lies in shells that aren't named, such as most elements' outer s, or in no orbital, as between the atoms. At the conduction-band bottom it is so large that the named shells are a poor description. Most metals' empty p shells aren't projected on, so their neighbours' counts and shares take in part of that weight."]}, "run_times": {"this_property": ["Our DFT code, r²SCAN single point with density of states (4 atoms, 11×11×11 k-mesh, 21×21×21 k-mesh for the density of states): 30 s on 4 vCPUs (AMD EPYC)."]}}